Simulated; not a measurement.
{"formula": "Ti2Fe3Ge", "space_group": "P6_3/mmc", "property": "magnetic moments under pressure", "method": {"name": "r²SCAN, from cells of slightly less and more volume with the shape and atoms relaxed, at 0 K", "program": "dft", "known_error": "In our tests of r²SCAN on three strongly magnetic metals, the net moment's fall with pressure was within 12% of the measured one in two of them, but three times too small in YFe₂, and in 29 crystals whose d ln m/d ln V was 1 or more, another meta-GGA found no magnetic order in half, and typically differed by a factor of two in the rest."}, "notes": ["The remaining notes are on the crystal's structure and ground state.", "r²SCAN can give a metal moments that are too large, or that the real one lacks, and can choose the wrong order."], "values": {"log_moment_slope_with_log_volume": 1.75, "hydrostatic_bulk_modulus_GPa": 147}, "structure": {"cell": {"a": 4.824, "c": 7.982}, "sites": [["Ti", "4f", "1/3", "2/3", 0.0643], ["Fe", "6h", 0.8281, 0.6562, 0.25], ["Ge", "2a", 0, 0, 0]], "relaxed_in": "r²SCAN", "starting_structure": "a calculated one from the Alexandria database"}, "ground_state": {"method": "r²SCAN", "program": "dft", "energy_above_hull_meV_per_atom": 0, "magnetic_order": "ferrimagnetic"}, "notes_on_the_results": {"notes": ["With 2% less and more volume (steps of 0.02 in ln V), and the shape and atoms relaxed, in the same magnetic order, the pressure changes by +3.09 and −2.79 GPa, which is a bulk modulus of 147 GPa. Each 1% of volume changes a by 0.31% and c by 0.38%.", "The integral of the spin density's size, which is 1.63 μB per atom, changes by −3.51% when squeezed and by +3.49% when stretched, so d ln m/d ln V is 1.75. The net moment changes by −0.034 and +0.035 μB per formula unit."]}, "run_times": {"this_property": ["r²SCAN relaxation in a fixed cell, 5 runs (12 atoms, 700 k-points, spin-polarised): from 24 s (1 step) to 50 s (3 steps) on 16 vCPUs (Intel Xeon), summing to 2.6 min."]}}